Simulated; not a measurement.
{"formula": "Ba2LaPuO6", "space_group": "P2_1/c", "property": "relaxed structure and formation energy", "method": {"name": "r²SCAN+U (U = 1 eV on Pu)", "program": "dft", "known_error": "On 18 oxides and halides of Np and Pu in our tests, each left out of the fit of its elements' energies, it missed measured formation enthalpies by 0.04 eV per atom on average, but, partly against estimated enthalpies, it put some halides 0.05 to 0.27 too low."}, "notes": ["A learned potential took the relaxation's first steps, and DFT finished it. No distortion of lower symmetry was looked for, except any that an order of spins or orbitals brings, so the crystal may be unstable against one.", "The values with spin–orbit coupling rest on a further run, with no atom moved and the spins started along c. All the others leave it out.", "The hull is built from a list of measured and predicted phases of these elements, in the same method. Most of those were relaxed by a learned potential and then loosely by DFT, which in a few left the potential's cell as it was.", "The energies of the metals with a U, and of O₂, F₂ and Cl₂, each have a shift that is fitted to measured formation enthalpies.", "The density takes Pu's mass number as 244.", "A label such as O1 counts that element's sites, in the structure's order.", "Through its 9 O, Ba shares faces with 1 La and 1 Pu, edges with 6 Ba, 3 La and 3 Pu, and corners with 6 Ba. Through its 6 O, La shares faces with 2 Ba, edges with 6 Ba, and corners with 6 Pu. Through its 6 O, Pu shares faces with 2 Ba, edges with 6 Ba, and corners with 6 La.", "The formation energy is relative to bcc Ba, double hcp La, Pu's fitted energy and O₂'s fitted energy.", "The moments on plutonium are the spins alone, without the orbital moment, which opposes the spin and is usually as large or larger. The real moments on plutonium, and their order, may be quite different, or they may vanish.", "Plutonium has no stable isotope, so this crystal is radioactive.", "Its gap is called direct or indirect in the zone of the magnetic cell, which is twice as large as the crystal's primitive cell and folds its bands.", "The formation energy isn't corrected for spin–orbit coupling.", "In our tests on NpO₂ and PuO₂, the gap in r²SCAN+U was 0.9 to 1.4 eV too narrow (against the measured gaps in McCleskey et al., J. Appl. Phys. 113, 013515, 2013).", "r²SCAN+U can choose the wrong magnetic order, or give one to a crystal that really has none."], "caution": "Some of these results are doubtful; see the notes after them.", "values": {"formation_energy_eV_per_atom": -3.342, "energy_above_hull_meV_per_atom": 0, "band_gap_eV": 2.1, "gap_is_direct": true, "least_direct_gap_eV": 2.1, "density_g_per_cm3": 7.18, "volume_Å3_per_atom": 17.42, "magnetic_order": "antiferromagnetic", "kind_of_order_is_decided_in_this_method": true, "net_moment_μB_per_formula_unit": 0.0, "band_gap_with_spin_orbit_eV": 2.06, "dimensions_of_bonding": 3, "is_polar": false, "nearest_neighbours_Å": {"Pu–O": 2.14, "La–O": 2.39, "Ba–O": 2.68}, "neighbours": {"Ba": "9 O at 2.68 to 3.49 Å [2 more O at 3.63 to 3.70 Å]", "La": "6 O (2 at 2.39, 2 at 2.40 and 2 at 2.41 Å) [LaO₆ octahedron]", "Pu": "6 O (2 at 2.14, 2 at 2.15 and 2 at 2.16 Å) [PuO₆ octahedron]", "O1": "1 Pu at 2.15 Å, 1 La at 2.41 Å and 3 Ba (1 at 2.68, 1 at 2.90 and 1 at 3.49 Å)", "O2": "1 Pu at 2.14 Å, 1 La at 2.39 Å and 3 Ba (1 at 2.73, 1 at 2.97 and 1 at 3.22 Å)", "O3": "1 Pu at 2.16 Å, 1 La at 2.40 Å and 3 Ba (1 at 2.71, 1 at 2.96 and 1 at 3.21 Å)"}, "shortest_distances_of_other_pairs_Å": {"Ba–Pu": 3.71, "Ba–La": 3.71}, "lowest_mixture_of_other_formulas": [{"formula": "Ba3PuO6", "space_group": "P2_1/c", "share_of_atoms": 0.5, "formation_energy_eV_per_atom": -3.025, "structure_is_by_analogy": true}, {"formula": "La2O3", "space_group": "P-3m1", "share_of_atoms": 0.25, "formation_energy_eV_per_atom": -3.771, "structure_is_from": "the Materials Project"}, {"formula": "BaPuO3", "space_group": "Pnma", "share_of_atoms": 0.25, "formation_energy_eV_per_atom": -3.381, "structure_is_from": "the Materials Project"}], "energy_above_that_mixture_meV_per_atom": -41}, "structure": {"cell": {"a": 6.273, "b": 6.278, "c": 10.819, "beta": 125.14}, "sites": [["Ba", "4e", 0.2584, 0.0263, 0.7502], ["La", "2a", 0, 0, 0], ["Pu", "2d", 0.5, 0, 0.5], ["O", "4e", 0.1811, 0.0218, 0.2651], ["O", "4e", 0.2778, 0.7055, 0.0439], ["O", "4e", 0.3442, 0.231, 0.0473]], "relaxed_in": "r²SCAN+U (U = 1 eV on Pu)", "before_relaxation": {"source": "a calculated one from the Alexandria database", "space_group": "P2_1/c", "cell": {"a": 6.305, "b": 6.317, "c": 10.879, "beta": 125.1}, "sites": [["Ba", "4e", 0.2585, 0.0266, 0.7504], ["La", "2a", 0, 0, 0], ["Pu", "2d", 0.5, 0, 0.5], ["O", "4e", 0.1853, 0.021, 0.2649], ["O", "4e", 0.277, 0.7064, 0.0416], ["O", "4e", 0.3401, 0.2322, 0.0452]]}}, "notes_on_the_results": {"notes": ["Learned potentials relaxed some other structures of this formula and put them higher, and DFT didn't calculate them. The nearest is in space group Fm-3m, and is estimated to lie about 70 meV per atom higher.", "The relaxed crystal is itself among the listed phases, one from Alexandria.", "Occupations of the f shells' natural orbitals, out of 1 for each spin, with U = 1 eV on Pu: Pu, majority 0.99 × 3, 0.32, 0.31 × 2, 0.01 and minority 0.21, 0.20 × 2, 0.07 × 3, 0.00. These 5f orbitals are found without spin–orbit coupling, which would mix them, so the real states are combinations of them.", "The electrons with a U may settle in several states, and this is the lowest that a search found in this cell."]}, "run_times": {"relaxation_and_ground_state": ["The learned potential PET-OMat, first guess at the structure, which DFT may not use (20 atoms): 9 s on 4 vCPUs (AMD EPYC).", "r²SCAN+U single point, 6 runs (20 atoms): from 17 s (24 k-points, light settings) to 1.7 min (36 k-points, spin-polarised) on 4 vCPUs, summing to 5.6 min.", "r²SCAN+U single point, 13 runs (spin-polarised): from 17 s (40 atoms, 12 k-points, light settings) to 2.0 min (20 atoms, 108 k-points) on 16 vCPUs, summing to 15 min.", "r²SCAN+U search for the lowest filling of the orbitals (20 atoms, 8 k-points, spin-polarised, light settings): 20 s on 4 vCPUs (AMD EPYC).", "r²SCAN+U search for the lowest filling of the orbitals (40 atoms, 9 k-points, spin-polarised, light settings): 45 s on 16 vCPUs (Intel Xeon).", "r²SCAN+U relaxation (20 atoms, 36 k-points, spin-polarised, 6 steps): 3.0 min on 16 vCPUs (Intel Xeon).", "r²SCAN+U single point with band energies, 3 runs (40 atoms, spin-polarised): from 1.9 min (12 k-points, bands at 11 k-points) to 4.4 min (54 k-points, bands at 27 k-points) on 16 vCPUs (Intel Xeon), summing to 10 min.", "r²SCAN+U+SOC single point with band energies (40 atoms, 12 k-points, bands at 11 k-points): 17 min on 16 vCPUs (Intel Xeon).", "Together these used 13 vCPU-hours."]}}